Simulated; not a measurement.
{"formula": "ScCo3B", "space_group": "Pm-3m", "property": "magnetocrystalline anisotropy and orbital moments", "method": {"name": "r²SCAN with spin–orbit coupling, in the projected form, by second variation, summed by tetrahedra, without the spins' canting", "program": "dft", "known_error": "On 20 ferromagnetic metals in our tests, given their measured structures and orders, it had the measured easy direction for 16 and the anisotropy constant within a factor of two for 10, but another order can reverse its sign. r²SCAN has no unique form for spins that can tilt. On 60 random magnets with small cells, in the DFT code but with smearing, older PAW data and coarser k-meshes, the spin–orbit part in its multicollinear form, which we trust less, differed from the projected form's by a median of 21%, and had the other sign for 6."}, "notes": ["The anisotropy is for 0 K, and includes the dipolar energy. We haven't tested the orbital moments against measurements.", "The remaining notes are on the crystal's structure and ground state.", "r²SCAN puts the magnetic metals Cr, Fe and Co too low in energy beside many of their compounds, so one that has been made can seem unstable, most of all where that element is among its competing phases.", "r²SCAN can give a metal moments that are too large, or that the real one lacks, and can choose the wrong order."], "caution": "The crystal's structure or ground state is in some doubt; see the notes after the results.", "values": {"anisotropy_constant_MJ_per_m3": -0.36, "anisotropy_energy_meV_per_magnetic_atom": -0.043, "easy_plane_at_right_angles_to": "c", "direction_is_clear_of_the_k_point_error": true, "spin_magnetisation_T": 0.07, "orbital_moments_μB": {"spins along c": {"Sc": -0.003, "Co": 0.028, "B": -0.003}, "spins along a": {"Sc": -0.001, "Co": 0.033, "B": 0.001}}}, "structure": {"cell": {"a": 3.849}, "sites": [["Sc", "1a", 0, 0, 0], ["Co", "3c", 0, 0.5, 0.5], ["B", "1b", 0.5, 0.5, 0.5]], "relaxed_in": "r²SCAN", "starting_structure": "a calculated one from the Alexandria database"}, "ground_state": {"method": "r²SCAN", "program": "dft", "energy_above_hull_meV_per_atom": 97, "magnetic_order": "ferrimagnetic", "kind_of_order_is_decided_in_this_method": false}, "notes_on_the_results": {"notes": ["In the calculated order, spins are opposed in 1/3 of the Co–Co pairs at 2.72 Å and in 2/9 at 3.85 Å. The real crystal's pattern can be another.", "Spin–orbit coupling is added to the collinear state by second variation. In r²SCAN the spin moments within atomic spheres are Sc −0.06; Co 1.00, 0.63 and −1.09; B 0.02 and −0.06 μB.", "The spins lie in the plane at right angles to c. Along c they cost 0.043 meV per magnetic atom more, so K = −0.364 MJ/m³, to within about 0.009 from the k-points and how they are summed. The order has less symmetry than the crystal, and these directions are for one of its domains.", "In meV per magnetic atom, the energy along a less that along c is made of −0.0338 from spin–orbit coupling in second variation with smearing, +0.0005 from removing the smearing and −0.0099 from the dipolar fields between the atoms (without a sample's shape). Half the change in each element's spin–orbit energy is Sc +0.0030, Co −0.0364, B +0.0000. That splits what two elements cause together equally between them, and would add up to the first part if second order were exact.", "Orbital moments are means over a site's atoms, projected on orthogonalised (Löwdin) atomic orbitals, in second variation, and positive where parallel to the atom's spin.", "The anisotropy field 2|K|/M would be 12.8 T, but no field, magnetic hardness or energy product is given as a value where μ₀M is under 0.2 T.", "The dipolar part is summed over the spin density of the run without spin–orbit coupling. It leaves out each atom's field on itself, taking an atom to be all the points that lie nearest to it. With touching spheres as the atoms, it would be −0.0086 meV per magnetic atom, in place of −0.0099.", "In its projected form, r²SCAN sees the spin density only along the direction that is being tested, so a tilt of the spins away from that direction has no exchange field. Symmetry lets the spins cant when they lie along some of these directions. The projected form leaves out the energy of that canting, which can exceed the whole anisotropy, and reverse its sign.", "The finest k-mesh has 3,456 points. The directions' energies are summed on it by tetrahedra, which have no smearing but converge more slowly with the k-mesh. The density, the spin and orbital moments and the elements' shares have a Gaussian smearing of 0.1 eV. The PAW data and the cutoff, of 561 eV, are the defaults of the DFT code.", "The remaining notes are on the crystal's structure and ground state.", "The magnetic order is undecided, since the lowest states are too close to rank with confidence.", "In its magnetic order, a distortion strains the crystal by up to 0.8%, which is averaged out in the structure that is given."]}, "run_times": {"this_property": ["r²SCAN single point (10 atoms, 432 k-points, spin-polarised): 40 s on 4 vCPUs (Intel Xeon).", "NumPy and SciPy, dipolar sum over the spin density: 6 s on 4 vCPUs (Intel Xeon).", "r²SCAN single point with force-theorem magnetic anisotropy, continued from the converged state (10 atoms, 432 k-points, 3,456-point k-mesh for the non-self-consistent bands, spin-polarised): 4.9 min on 4 vCPUs (Intel Xeon).", "Together these used 23 vCPU-minutes."]}}